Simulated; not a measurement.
{"formula": "Ba3Ag3InTe6", "space_group": "Cmc2_1", "property": "Bader charges", "method": {"name": "r²SCAN+rVV10, with Bader's analysis of the density", "program": "our DFT code", "known_error": "In our tests on over 100 crystals, our DFT code's and VASP's mean charges of an element differed by 0.01 e in the median, and by about 0.3 e at most, in perchlorates, where our DFT code's match a calculation with all the electrons."}, "notes": ["Sites are numbered by element in the order of the structure's list, and are given only where an element's atoms differ by 0.05 e or more.", "A Bader charge is not an oxidation state: in a salt it's usually smaller, and in an alloy it also counts how the atoms share the space.", "Our own script averages the atoms' charges, and gives any maximum of the density on a bond between two like atoms of a non-metal or metalloid to those atoms.", "The values leave out spin–orbit coupling.", "The remaining notes are on the crystal's structure and ground state.", "r²SCAN+rVV10 puts Cu's and Ag's filled d levels too high, so such a compound's gap is typically 0.6 to 1.1 eV too narrow, and can close.", "With spin–orbit coupling a gap in r²SCAN+rVV10 is usually too narrow, so it needn't be nearer the real one than the gap without."], "caution": "The crystal's structure or ground state is in some doubt; see the notes after the results.", "structure": {"cell": {"a": 4.578, "b": 28.007, "c": 13.353}, "sites": [["Ag", "4a", 0, 0.1757, 0], ["Ag", "4a", 0, 0.2692, 0.1817], ["Ag", "4a", 0, 0.2834, 0.6102], ["Ba", "4a", 0, 0.2971, 0.9037], ["Ba", "4a", 0, 0.3996, 0.2245], ["Ba", "4a", 0, 0.4206, 0.6186], ["In", "4a", 0, 0.0216, 0.4569], ["Te", "4a", 0, 0.0123, 0.6641], ["Te", "4a", 0, 0.0771, 0.9171], ["Te", "4a", 0, 0.1667, 0.2121], ["Te", "4a", 0, 0.1801, 0.6035], ["Te", "4a", 0, 0.2986, 0.3914], ["Te", "4a", 0, 0.4264, 0.8929]], "relaxed_in": "r²SCAN+rVV10", "starting_structure": "a calculated one from the Open Quantum Materials Database"}, "values": {"mean_charges_e": {"Ag": 0.09, "Ba": 1.41, "In": 0.81, "Te": -0.88}, "charges_of_unlike_sites_e": {"Te1": -1.05, "Te2": -0.98, "Te3": -0.81, "Te4": -0.88, "Te5": -0.75, "Te6": -0.82}, "mean_basin_volumes_Å3": {"Ag": 20.8, "Ba": 28.5, "In": 23.7, "Te": 42.8}}, "ground_state": {"method": "r²SCAN+rVV10", "program": "our DFT code", "energy_above_hull_meV_per_atom": 0, "magnetic_order": "none"}, "notes_on_the_results": {"notes": ["The remaining notes are on the crystal's structure and ground state.", "The ground state's band edges weren't searched for again with spin–orbit coupling, so its gap with that may be too wide."]}, "run_times": {"this_property": ["Our DFT code, r²SCAN+rVV10 single point with Bader charges (26 atoms, 60 k-points): 61 s on 16 vCPUs (AMD EPYC)."]}}